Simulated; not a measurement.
{"formula": "C22H19NOSe", "space_group": "P1", "property": "spin–orbit splittings at the band edges", "method": {"name": "r²SCAN with spin–orbit coupling", "program": "dft", "known_error": "In our tests on 11 semiconductors with no atom heavier than tellurium, r²SCAN's split-off energies were typically 5% under the measured ones (in Carrier and Wei, arXiv:cond-mat/0403409), while its gaps are usually too narrow, and its spin splittings have had only one test against measurement (Sakano et al., arXiv:1205.3005)."}, "notes": ["The bands, and so the gap, were made self-consistent with spin–orbit coupling, with no atom moved.", "Coordinates of k are in the reciprocal axes of the conventional cell.", "The remaining notes are on the crystal's structure and ground state.", "In a crystal of molecules, the gap in r²SCAN+rVV10 was typically 35 to 45% narrower than by G₀W₀ in our tests."], "values": {"r²SCAN_gap_without_the_coupling_eV": 2.28, "r²SCAN_gap_with_the_coupling_eV": 2.27, "valence_top_at": "near k = (0.46, 0.33, −0.42)", "conduction_bottom_at": "zone-boundary point k = (0.5, 0, 0)", "valence_spin_splitting_meV": 16, "valence_spin_splitting_coefficient_α_eV_Å": 0.07, "conduction_spin_splitting_meV": 0, "conduction_spin_splitting_coefficient_α_eV_Å": "under 0.05"}, "structure": {"cell": {"a": 6.851, "b": 7.743, "c": 9.128, "alpha": 103.86, "beta": 106.55, "gamma": 99.33}, "sites": [["C", "1a", 0, 0, 0], ["C", "1a", 0.0021, 0.4181, 0.6005], ["C", "1a", 0.0608, 0.1619, 0.967], ["C", "1a", 0.1889, 0.5027, 0.8903], ["C", "1a", 0.3911, 0.5339, 0.7131], ["C", "1a", 0.4117, 0.2079, 0.6098], ["C", "1a", 0.4197, 0.3818, 0.5895], ["C", "1a", 0.4424, 0.0681, 0.498], ["C", "1a", 0.4559, 0.4124, 0.4542], ["C", "1a", 0.4818, 0.1005, 0.3642], ["C", "1a", 0.4878, 0.2726, 0.3424], ["C", "1a", 0.6756, 0.0763, 0.012], ["C", "1a", 0.7377, 0.2403, 0.9826], ["C", "1a", 0.8062, 0.956, 0.0205], ["C", "1a", 0.9002, 0.8706, 0.5487], ["C", "1a", 0.9158, 0.8588, 0.398], ["C", "1a", 0.9283, 0.728, 0.6139], ["C", "1a", 0.9301, 0.2833, 0.9581], ["C", "1a", 0.9602, 0.7043, 0.3131], ["C", "1a", 0.9715, 0.5721, 0.5286], ["C", "1a", 0.9881, 0.5613, 0.3784], ["C", "1a", 0.9828, 0.4534, 0.9165], ["H", "1a", 0.0234, 0.4411, 0.3121], ["H", "1a", 0.0202, 0.3024, 0.5143], ["H", "1a", 0.1014, 0.9062, 0.0086], ["H", "1a", 0.2109, 0.1962, 0.9499], ["H", "1a", 0.3787, 0.1812, 0.7128], ["H", "1a", 0.389, 0.6566, 0.6737], ["H", "1a", 0.4337, 0.933, 0.5139], ["H", "1a", 0.4596, 0.546, 0.4355], ["H", "1a", 0.5045, -0.0095, 0.2767], ["H", "1a", 0.5171, 0.3003, 0.2386], ["H", "1a", 0.5189, 0.5699, 0.8271], ["H", "1a", 0.525, 0.0399, 0.0282], ["H", "1a", 0.6409, 0.3382, 0.9786], ["H", "1a", 0.7555, 0.8272, 0.0419], ["H", "1a", 0.8651, 0.9907, 0.6154], ["H", "1a", 0.8682, 0.3704, 0.6351], ["H", "1a", 0.8953, 0.9703, 0.3471], ["H", "1a", 0.9138, 0.7353, 0.7303], ["H", "1a", 0.9749, 0.695, 0.1966], ["O", "1a", 0.8675, 0.5588, 0.9056], ["N", "1a", 0.1942, 0.4799, 0.7436], ["Se", "1a", 0.404, 0.6048, 0.0805]], "relaxed_in": "r²SCAN+rVV10", "starting_structure": "a measured one from the Crystallography Open Database"}, "ground_state": {"method": "r²SCAN+rVV10", "program": "dft", "energy_above_hull_meV_per_atom": 190, "magnetic_order": "none"}, "notes_on_the_results": {"notes": ["Without the coupling, neither edge is a threefold level that lies clear of the other bands, so no split-off energy is given.", "Spins at the valence edge: the band's two branches lie 16 meV apart. The edge lies 0.148 Å⁻¹ from the zone-boundary point k = (−0.5, 0.5, 0.5), where time reversal makes them meet, and 4.7 meV higher than the band there. Near that point they part by 2αk, with a linear coefficient α of 0.07 eV Å roughly along [3 2 0] and next to nothing across it. The spins keep mostly to one axis, roughly along [2 1 2]. Their component along it makes up 99% of their squared length, with each direction of k weighted by its splitting squared. Rashba's pattern makes up 46% of the spins' squared length, with the same weights.", "Spins at the conduction edge: the band's two branches lie within 1 meV of each other. Near the zone-boundary point k = (0.5, 0, 0) they have no splitting that is linear in k, or one with a coefficient under 0.05 eV Å. The fit gives about 0.023, which is too small to be resolved here."]}, "run_times": {"this_property": ["r²SCAN single point, 2 runs (44 atoms): 10 s (36 k-points) and 23 s (112 k-points) on 16 vCPUs (AMD EPYC).", "r²SCAN single point with band energies, 3 runs (44 atoms, 36 k-points): from 18 s (bands at 15 k-points) to 31 s (bands at 56 k-points) on 16 vCPUs (AMD EPYC), summing to 76 s.", "r²SCAN+SOC single point with band energies (44 atoms, 36 k-points, with a search for the band edges over many further k-points): 2.2 min on 16 vCPUs (AMD EPYC).", "Together these used 65 vCPU-minutes."]}}